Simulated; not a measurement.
{"formula": "Hf3Ir2Zn", "space_group": "P4/mmm", "property": "Bader charges", "method": {"name": "r²SCAN, with Bader's analysis of the density", "program": "our DFT code", "known_error": "In our tests on over 100 crystals, our DFT code's and VASP's mean charges of an element differed by 0.01 e in the median, and by about 0.3 e at most, in perchlorates, where our DFT code's match a calculation with all the electrons."}, "notes": ["Sites are numbered by element in the order of the structure's list, and are given only where an element's atoms differ by 0.05 e or more.", "A Bader charge is not an oxidation state: in a salt it's usually smaller, and in an alloy it also counts how the atoms share the space.", "Our own script averages the atoms' charges, and gives any maximum of the density on a bond between two like atoms of a non-metal or metalloid to those atoms.", "Electrons between the atoms, as in an electride, count as an atom's unless the density has a maximum there.", "The values leave out spin–orbit coupling."], "structure": {"cell": {"a": 3.339, "c": 9.418}, "sites": [["Hf", "1a", 0, 0, 0], ["Hf", "2g", 0, 0, 0.3287], ["Ir", "2h", 0.5, 0.5, 0.1672], ["Zn", "1d", 0.5, 0.5, 0.5]], "relaxed_in": "r²SCAN", "starting_structure": "a calculated one from the Alexandria database"}, "values": {"mean_charges_e": {"Hf": 1.58, "Ir": -1.9, "Zn": -0.96}, "charges_of_unlike_sites_e": {"Hf1": 1.74, "Hf2": 1.51}, "mean_basin_volumes_Å3": {"Hf": 13.5, "Ir": 23.1, "Zn": 18.2}}, "ground_state": {"method": "r²SCAN", "program": "our DFT code", "energy_above_hull_meV_per_atom": 84, "magnetic_order": "none"}, "run_times": {"this_property": ["Our DFT code, r²SCAN single point with Bader charges (6 atoms, 864 k-points): 37 s on 4 vCPUs (Intel Xeon)."]}}